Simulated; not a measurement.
{"formula": "PbB5O7F3", "space_group": "Cmc2_1", "property": "refractive index and optical absorption", "method": {"name": "r²SCAN with spin–orbit coupling, by independent particles, with the shift that would give HSE06's gap without the coupling, and without excitons, local fields or phonons", "program": "dft", "known_error": "In our tests it missed 15 measured gaps of compounds of Tl, Pb or Bi by 0.4 eV on average, mostly too low, and eight refractive indices were 4% too high."}, "notes": ["Each transition is smeared by 0.1 eV, which limits how well an onset is placed.", "In our tests on five halides of Tl or Pb, HSE06's gap with the coupling was 0.4 to 1.0 eV narrower than the measured one.", "The remaining notes are on the crystal's structure and ground state.", "The gap in r²SCAN is typically 20 to 30% too narrow, by our tests.", "With spin–orbit coupling a gap in r²SCAN is usually too narrow, so it needn't be nearer the real one than the gap without."], "structure": {"cell": {"a": 10.05, "b": 8.762, "c": 8.091}, "sites": [["Pb", "4a", 0, 0.232, 0], ["B", "4a", 0, 0.178, 0.3879], ["B", "8b", 0.1354, 0.3586, 0.5794], ["B", "8b", 0.2327, 0.2386, 0.3241], ["O", "4a", 0, 0.3136, 0.503], ["O", "8b", 0.1142, 0.1751, 0.2805], ["O", "8b", 0.1526, 0.2816, 0.7363], ["O", "8b", 0.2417, 0.3223, 0.4657], ["F", "4a", 0, 0.0471, 0.4931], ["F", "8b", 0.1327, 0.4819, 0.1036]], "relaxed_in": "r²SCAN", "starting_structure": "a measured one from the Crystallography Open Database"}, "values": {"refractive_index_at_long_wavelengths": 1.63, "electronic_permittivity": 2.66, "refractive_index_at_589_nm": 1.65, "refractive_index_at_589_nm_by_polarisation": {"along a": 1.68, "along b": 1.59, "along c": 1.67}, "birefringence_at_long_wavelengths": 0.087, "birefringence_at_589_nm": 0.091, "abbe_number": 54, "onset_of_direct_absorption_at_1_per_μm_eV": 6.3, "onset_above_band_gap_eV": 0.08, "onset_of_direct_absorption_at_10_per_μm_eV": 6.36, "direct_absorption_at_589_nm_per_μm": 0, "efficiency_of_an_ideal_solar_cell_0.5_μm_thick_by_direct_absorption_percent": 0.0}, "ground_state": {"method": "r²SCAN", "program": "dft", "energy_above_hull_meV_per_atom": 0, "magnetic_order": "none"}, "notes_on_the_results": {"notes": ["Every transition is moved up by 0.94 eV, which without the coupling would make the least direct gap 7.37 eV, as in HSE06. The coupling narrows r²SCAN's least direct gap by 1.08 eV, to 5.36 eV, which the shift makes 6.30 eV. It narrows r²SCAN's band gap by 0.96 eV, and the same change turns the 7.18 eV in HSE06 into 6.22 eV.", "Up to 13 eV, the mean ε₂, smoothed, has peaks of 2.5 at 6.6 eV, 2.5 at 8.3 eV, 3.0 at 8.8 eV and 2.6 at 10.3 eV.", "Without the coupling, by the same functional and shift, absorption would reach 1 per μm at 7.37 eV, which is 0.19 eV above its band gap of 7.18 eV; the index at 589 nm would be 1.64; the Abbe number would be 61.5; a film's efficiency would be 0.0%."]}, "run_times": {"this_property": ["r²SCAN single point (32 atoms, 32 k-points): 19 s on 4 vCPUs (AMD EPYC).", "r²SCAN single point (32 atoms, 128 k-points): 17 s on 16 vCPUs (AMD EPYC).", "HSE06 single point with band energies (32 atoms, 3×3×3 k-mesh, bands at 8 k-points): 70 s on 16 vCPUs (AMD EPYC).", "r²SCAN+SOC single point with band energies (32 atoms, 32 k-points, with a search for the band edges over many further k-points): 30 s on 16 vCPUs (AMD EPYC).", "r²SCAN+SOC single point with independent-particle optics (32 atoms, 64 k-points, 1,728-point k-mesh for the optics, 176 empty bands): 69 min on 32 vCPUs (AMD EPYC).", "r²SCAN single point with independent-particle optics (32 atoms, 64 k-points, 1,728-point k-mesh for the optics, 88 empty bands): 7.5 min on 16 vCPUs (AMD EPYC).", "r²SCAN single point with independent-particle optics (32 atoms, 60 k-points, 88 empty bands): 13 min on 4 vCPUs (AMD EPYC).", "Together these used 40 vCPU-hours."]}}